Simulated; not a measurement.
{"formula": "BaSi(PO4)2", "space_group": "C2/m", "property": "point defect", "of": {"defect": "interstitial Si"}, "method": {"name": "HSE06 supercell at one k-point, with the atoms held where r²SCAN left them after a search in PBEsol, and corrected for its size", "program": "VASP 6.6.1, with our DFT code for the band gap and the permittivities, and pydefect 0.10.1 for the correction", "known_error": "This sort of defect wasn't checked systematically, but donors' levels deeper than 0.1 eV were 0.3 eV from measured ones on average, and anion vacancies' 0.5 eV."}, "notes": ["Charges from +4 to −2 were calculated, in a supercell of 96 atoms whose images lie 10.5 Å apart. There, at one mean-value k-point, away from Γ, VASP relaxed 26 defect structures with PBEsol, and then, with r²SCAN, the best at each charge that the defect held. A relaxation stops, often at its first step in the second functional, once it is predicted to gain under 4 meV more in the first or 8 meV in the second, and that gain is counted. One that runs out of steps may have up to 50 meV left. The size correction (after Kumagai and Oba) uses a static permittivity of 7.1 to 9.3 by axis.", "Only its likeliest places were calculated, so a lower one may have been missed. Only the nearest neighbours are listed, so longer bonds may be left out.", "The remaining notes are on the crystal's structure and ground state.", "The gap in r²SCAN is typically 20 to 30% too narrow, by our tests."], "caution": "Some of these results are doubtful; see the notes after them.", "structure": {"cell": {"a": 7.902, "b": 4.974, "c": 7.658, "beta": 94.73}, "sites": [["Ba", "2a", 0, 0, 0], ["Si", "2c", 0, 0, 0.5], ["P", "4i", 0.3658, 0, 0.6909], ["O", "4i", 0.2171, 0, 0.5524], ["O", "4i", 0.3203, 0, 0.8793], ["O", "8j", 0.0233, 0.2478, 0.3348]], "relaxed_in": "r²SCAN", "starting_structure": "a calculated one from the Open Quantum Materials Database"}, "values": {"host_band_gap_eV": 7.39, "stable_charges": [4, 2, 0, -2], "further_charges_may_be_stable": true, "transition_levels": [{"charges": "+4/+2", "above_valence_band_eV": 2.61, "below_conduction_band_eV": 4.79}, {"charges": "+2/0", "above_valence_band_eV": 3.59, "below_conduction_band_eV": 3.8}, {"charges": "0/-2", "above_valence_band_eV": 5.68, "below_conduction_band_eV": 1.72}]}, "ground_state": {"method": "r²SCAN", "program": "our DFT code", "energy_above_hull_meV_per_atom": 0, "magnetic_order": "none"}, "notes_on_the_results": {"notes": ["VASP then ran HSE06 on seven of the defect's structures and on the perfect cell, with the atoms held. Those are the states that were stable in r²SCAN or might become so, and the hybrid hasn't tested any other charge. The valence-band top is the perfect cell's highest level, moved by r²SCAN's step from its k-point to the true top, and the gap of 7.4 eV is HSE06's by our DFT code.", "As the Fermi level rises through the gap, the defect's charge goes from +4 to +2, then 0, then −2. (+4/+2) lies 2.61 eV above the valence-band top and 4.79 eV below the conduction-band bottom. It takes more than one electron at once (negative U), and there the charge +3 lies 0.84 eV higher. (+2/0) lies 3.59 eV above the valence-band top and 3.80 eV below the conduction-band bottom. It takes more than one electron at once (negative U), and there the charge +1 lies 1.06 eV higher. (0/−2) lies 5.68 eV above the valence-band top and 1.72 eV below the conduction-band bottom. It takes more than one electron at once, but there the charge −1 lies 0.06 eV higher, so near that a negative U isn't shown.", "Counting from the valence-band top, the study from r²SCAN's energies, in the same gap, has (+4/+2) at 2.51 eV; (+2/0) at 3.53 eV; (0/−1) at 5.65 eV; (−1/−2) at 5.70 eV.", "At a charge of +2, it has 3 O at 1.82 to 1.91 Å. At a charge of 0, it has 2 O at 1.58 to 1.74 Å, and one O atom has moved 2.5 Å off its site. At a charge of +4, it has 4 O at 1.58 to 1.66 Å, and 2 O atoms have moved 1.9 Å towards it. At a charge of −2, it has 2 O at 1.63 to 1.69 Å, and one P atom has moved 1.7 Å away from it.", "HSE06 often makes so wide a gap too narrow, by a few tenths of an eV or, in the widest, by over 2 eV, so levels may lie further from one edge or both than is given, and one just inside the true gap may be missed."]}, "run_times": {"this_property": ["Our DFT code, r²SCAN single point (12 atoms, 64 k-points): 7 s on 4 vCPUs (AMD EPYC).", "Our DFT code, HSE06 single point with band energies (12 atoms, 36 k-points, bands at 2 k-points): 30 s on 16 vCPUs (AMD EPYC).", "Our DFT code, r²SCAN single point with band energies (12 atoms, 147 k-points, bands at 4 k-points): 12 s on 4 vCPUs (AMD EPYC).", "Our DFT code, r²SCAN DFPT Γ-point phonons, permittivity and Born charges with their ground state (12 atoms, 64 k-points, further k-points of its own for the field's response): 18 s on 16 vCPUs (AMD EPYC).", "pydefect, finite-size charge corrections, 33 runs: 2 to 3 s each on 4 vCPUs (AMD EPYC), summing to 83 s.", "Its runs, timed or not, include those on the perfect crystal, and the semilocal search for the defect's structures."]}}